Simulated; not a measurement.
{"formula": "Ti3MnIr2", "space_group": "P4/mmm", "property": "plasma frequency and Fermi velocity", "method": {"name": "r²SCAN", "program": "The DFT code and BoltzTraP2 26.3.1", "known_error": "In our tests on 28 metals, its plasma frequencies missed the measured ones by 13% in the median and were mostly too high, most of all in the magnets Fe and FeSn, at 1.7 and 2.6 times the measured."}, "notes": ["BoltzTraP2 interpolated the bands from 1397 irreducible k-points. The sums over the Fermi surface are at 300 K, without spin–orbit coupling. The plasma frequency is Drude's, unscreened. All electrons are taken to have one mean free path λ, which isn't calculated. Correlations that make electrons heavier are left out."], "structure": {"cell": {"a": 3.049, "c": 9.163}, "sites": [["Ti", "1a", 0, 0, 0], ["Ti", "2g", 0, 0, 0.347], ["Mn", "1d", 0.5, 0.5, 0.5], ["Ir", "2h", 0.5, 0.5, 0.1695]], "relaxed_in": "r²SCAN", "starting_structure": "a calculated one from the Alexandria database"}, "values": {"plasma_frequency_eV": 3.91, "rms_fermi_velocity_1e5_m_per_s": 3.3, "resistivity_times_mean_free_path_1e-16_ohm_m2": 11.7, "lowest_plasma_frequency_eV": 2.56, "highest_plasma_frequency_eV": 4.44, "resistivity_times_mean_free_path_along_best_axis_1e-16_ohm_m2": 9.11, "resistivity_times_mean_free_path_along_worst_axis_1e-16_ohm_m2": 26.7}, "ground_state": {"method": "r²SCAN", "program": "dft", "energy_above_hull_meV_per_atom": 48, "magnetic_order": "none"}, "notes_on_the_results": {"notes": ["The plasma frequency is 4.44 eV in the ab plane and 2.56 along c, with a root mean square of 3.91. On their own k-mesh, these sums have 0.76 states per eV and atom at the Fermi level.", "The resistivity times λ is 9.11 × 10⁻¹⁶ Ω m² in the ab plane and 26.7 along c, with a harmonic mean of 11.7."]}, "run_times": {"this_property": ["r²SCAN single point with band energies, 5 runs (6 atoms, 486 k-points): from 11 s (bands at 98 k-points) to 26 s (bands at 320 k-points) on 4 vCPUs (AMD EPYC), summing to 99 s.", "r²SCAN single point with band energies, 2 runs (6 atoms, 486 k-points): 8 s (bands at 528 k-points) and 14 s (bands at 1,397 k-points) on 16 vCPUs (AMD EPYC).", "BoltzTraP2, band interpolation and Boltzmann transport, 4 runs (6 atoms, 7 bands): from 4 s (98 irreducible k-points) to 14 s (1,397 irreducible k-points) on 4 vCPUs (AMD EPYC), summing to 28 s.", "Together these used 14 vCPU-minutes."]}}